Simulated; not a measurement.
{"formula": "FeNiAl2", "space_group": "Fm-3m", "property": "altermagnetism and spin splitting", "method": {"name": "r²SCAN", "program": "dft", "known_error": "Its classing of a given order agreed with a second analysis for all 137 antiferromagnets in our tests, so it is as sure as the calculated order and structure."}, "notes": ["The remaining notes are on the crystal's structure and ground state.", "r²SCAN puts the magnetic metals Cr, Fe and Co too low in energy beside many of their compounds, so one that has been made can seem unstable, most of all where that element is among its competing phases.", "r²SCAN can give a metal moments that are too large, or that the real one lacks, and can choose the wrong order."], "caution": "The crystal's structure or ground state is in some doubt; see the notes after the results.", "values": {"is_altermagnet": false, "largest_spin_moment_within_a_sphere_μB": 1.5}, "structure": {"cell": {"a": 5.743}, "sites": [["Fe", "4a", 0, 0, 0], ["Ni", "4b", 0.5, 0.5, 0.5], ["Al", "8c", 0.25, 0.25, 0.25]], "relaxed_in": "r²SCAN", "starting_structure": "a calculated one from the Open Quantum Materials Database"}, "ground_state": {"method": "r²SCAN", "program": "dft", "energy_above_hull_meV_per_atom": 37, "magnetic_order": "antiferromagnetic"}, "notes_on_the_results": {"notes": ["In the calculated order, spins are opposed in 2/3 of the Fe–Fe pairs at 4.06 Å and in 1/3 at 5.74 Å. The real crystal's pattern can be another.", "It isn't an altermagnet, since a translation takes one spin's atoms to the other's, which makes the two spins' bands the same at every k-point. None of the orders that were searched is one.", "The remaining notes are on the crystal's structure and ground state.", "Another structure of this formula, one from OQMD in space group P4/mmm, lies 23 meV per atom below the crystal.", "In its magnetic order, a distortion strains the crystal by up to 1.4%, which is averaged out in the structure that is given."]}}